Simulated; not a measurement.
{"formula": "MgV2O6", "space_group": "Amm2", "property": "Raman spectrum", "method": {"name": "harmonic modes at Γ, from force constants, Born charges and Raman tensors by perturbation theory in r²SCAN, with Placzek's formula for a powder's areas at 532 nm and 300 K, off resonance", "program": "The DFT code, with our own scripts for the modes, their symmetries and their areas", "known_error": "In our tests on 40 insulators, half of 110 measured Raman lines were met within 1.4%, and nine in ten within 7%; the line of largest area was the one that is measured strongest in 8 of 10 crystals (whose spectra we took from memory), and no efficiency was set against a measured one."}, "notes": ["Strongest means of largest area. Widths aren't calculated, and a narrow line may stand taller.", "Only a few kinds of bond are examined in naming a mode's motion, so it may also stretch others.", "Stability away from Γ wasn't calculated.", "The remaining notes are on the crystal's structure and ground state.", "In our tests on thirteen oxides of pentavalent V, the gap in r²SCAN was from 13% narrower than the measured one to 30% wider, and more often wider."], "caution": "Some of these results are doubtful; see the notes after them.", "values": {"lines_allowed_by_symmetry": 24, "strongest_line_cm-1": 732, "strongest_line_percent_of_area": 25, "strongest_line_efficiency_1e-9_per_cm_per_sr": 210, "total_efficiency_1e-9_per_cm_per_sr": 830, "lines": [{"frequency_cm-1": 61, "symmetry": "B2", "area_percent_of_strongest": 36, "kinetic_energy_and_motion": "O 82%, V 17%"}, {"frequency_cm-1": 134, "symmetry": "B2", "area_percent_of_strongest": 15, "kinetic_energy_and_motion": "V 63%, O 37%"}, {"frequency_cm-1": 145, "symmetry": "B1", "area_percent_of_strongest": 6, "kinetic_energy_and_motion": "O 91%"}, {"frequency_cm-1": 207, "symmetry": "A2", "area_percent_of_strongest": "<1", "kinetic_energy_and_motion": "O 100%"}, {"frequency_cm-1": 211, "symmetry": "B1", "area_percent_of_strongest": 13, "kinetic_energy_and_motion": "O 75%"}, {"frequency_cm-1": 236, "symmetry": "B1", "area_percent_of_strongest": 5, "kinetic_energy_and_motion": "Mg 38%, O 32%, V 30%"}, {"frequency_cm-1": 239, "symmetry": "B2", "area_percent_of_strongest": 1, "kinetic_energy_and_motion": "O 89%"}, {"frequency_cm-1": 249, "symmetry": "A1", "area_percent_of_strongest": 21, "kinetic_energy_and_motion": "V 53%, Mg 25%, O 22%"}, {"frequency_cm-1": 318, "symmetry": "B1", "area_percent_of_strongest": 2, "kinetic_energy_and_motion": "O 80%; stretches V–O"}, {"frequency_cm-1": 343, "symmetry": "B2", "area_percent_of_strongest": 8, "kinetic_energy_and_motion": "O 72%"}, {"frequency_cm-1": 354, "symmetry": "B1", "area_percent_of_strongest": 4, "kinetic_energy_and_motion": "O 71%, V 24%"}, {"frequency_cm-1": 383, "symmetry": "A1", "area_percent_of_strongest": 5, "kinetic_energy_and_motion": "Mg 64%, V 21%, O 15%"}, {"frequency_cm-1": 404, "symmetry": "B2", "area_percent_of_strongest": 2, "kinetic_energy_and_motion": "Mg 66%, O 26%"}, {"frequency_cm-1": 433, "symmetry": "A2", "area_percent_of_strongest": 76, "kinetic_energy_and_motion": "O 100%; stretches V–O"}, {"frequency_cm-1": 452, "symmetry": "A1", "area_percent_of_strongest": 8, "kinetic_energy_and_motion": "O 79%, V 20%"}, {"frequency_cm-1": 496, "symmetry": "B1", "area_percent_of_strongest": 1, "kinetic_energy_and_motion": "V 55%, O 32%"}, {"frequency_cm-1": 498, "symmetry": "A2", "area_percent_of_strongest": 1, "kinetic_energy_and_motion": "O 100%; stretches V–O"}, {"frequency_cm-1": 616, "symmetry": "B2", "area_percent_of_strongest": 5, "kinetic_energy_and_motion": "O 95%; stretches V–O"}, {"frequency_cm-1": 642, "symmetry": "B2", "area_percent_of_strongest": "<1", "kinetic_energy_and_motion": "O 56%, V 43%; stretches V–O"}, {"frequency_cm-1": 713, "symmetry": "B1", "area_percent_of_strongest": 8, "kinetic_energy_and_motion": "O 78%, V 22%; stretches V–O"}, {"frequency_cm-1": 732, "symmetry": "A1", "area_percent_of_strongest": 100, "kinetic_energy_and_motion": "O 93%; stretches V–O"}, {"frequency_cm-1": 778, "symmetry": "A1", "area_percent_of_strongest": 4, "kinetic_energy_and_motion": "O 96%; stretches V–O"}, {"frequency_cm-1": 984, "symmetry": "A1", "area_percent_of_strongest": 22, "kinetic_energy_and_motion": "O 78%, V 22%; stretches V–O"}, {"frequency_cm-1": 1076, "symmetry": "A1", "area_percent_of_strongest": 49, "kinetic_energy_and_motion": "O 74%, V 26%; stretches V–O"}], "optical_modes_by_where_symmetry_allows_them": {"Raman": "3A2", "Raman and infrared": "7A1 + 7B1 + 7B2"}, "mean_electronic_permittivity": 3.38}, "structure": {"cell": {"a": 5.134, "b": 5.42, "c": 9.587}, "sites": [["Mg", "2a", 0, 0, 0], ["V", "2a", 0, 0, 0.3756], ["V", "2b", 0.5, 0, 0.4986], ["O", "2a", 0, 0, 0.205], ["O", "2b", 0.5, 0, 0.6624], ["O", "8f", 0.2426, 0.2228, 0.44]], "relaxed_in": "r²SCAN", "starting_structure": "a calculated one from the Materials Project"}, "ground_state": {"method": "r²SCAN", "program": "dft", "energy_above_hull_meV_per_atom": 81, "magnetic_order": "none"}, "notes_on_the_results": {"notes": ["The line at 433 cm⁻¹ is 76% as strong as the strongest, so the calculation's error could make them change places.", "In the vibration at 732 cm⁻¹, with the largest move of an atom taken as 0.1 Å, the first-order changes of length include −0.02 to +0.10 Å for V–O (1.57 to 1.88 Å long, and changing most at 1.84) and −0.06 to −0.01 Å for Mg–O (1.97 to 2.03 Å long, and changing most at 2.03).", "For the three strongest lines, the sites with at least 15% of the kinetic energy are: O3 (93%) in the A1 line at 732 cm⁻¹; O3 (100%) in the A2 line at 433 cm⁻¹; O2 (72%) and V2 (25%) in the A1 line at 1076 cm⁻¹. An element's sites are numbered in the structure's order.", "With a least direct gap of only 2.38 eV in r²SCAN, the Raman strengths are rough, and in our test a gap of 1.2 eV gave ZnO the wrong strongest line. They grow fast as a gap narrows, so any error in the gap shows in them, and a laser of 2.33 eV that is near the real gap, or above it, gives other strengths, by resonance.", "Polar modes are given at their transverse frequencies, with only the Raman area that is scattered within about 15 cm⁻¹ of those. Their longitudinal and oblique waves scatter at other frequencies, up to 1106 cm⁻¹, and are left out of the lines, the total and the shares.", "The remaining notes are on the crystal's structure and ground state.", "The crystal lies 81 meV per atom above another structure of this formula, one built by analogy with a form of NiV₂O₆, in space group C2/c.", "Another structure of this formula, a measured one (COD 1522587) in space group C2/m, lies 68 meV per atom below the crystal."]}, "run_times": {"this_property": ["r²SCAN DFPT Γ-point phonons, permittivity and Born charges with their ground state (9 atoms, 120 k-points, further k-points of its own for the field's response): 16 s on 16 vCPUs (AMD EPYC).", "r²SCAN DFPT Raman tensors and χ⁽²⁾ with their ground state (9 atoms, 5×5×5 k-mesh, further k-points of its own for the field's response): 26 s on 16 vCPUs (AMD EPYC).", "Together these used 11 vCPU-minutes."]}}